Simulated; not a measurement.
{"step": "CHCCHCC* → CCCHCC* + H*", "covered_by": "AlCl*, 5 in the cell, or 5.5 a nm²", "face": "CoAl(110)", "about": "Part of a network of reactions for the thermal atomic layer deposition of CoAl on itself. The slab was cut from the crystal at rev-vdW-DF2's lattice (a = 2.839 Å), and is 6.2 Å thick, with its lowest 50% of atoms held and Al and Co outermost. It's the face that NiAl and RhAl have lowest in rev-vdW-DF2, and its surface energy is 5% above that of CoAl's own lowest, (210), at the middle of the film's range of chemical potentials. In rev-vdW-DF2's tests of this slab with Cl, CO and an adatom, a finer k-mesh than the energies' moved an energy of adsorption by up to 0.02 eV (0.8%), a wider cell (where the site was the same) by 0.006 eV (0.3%), and more held layers by 0.04 eV (1.9%), where the percentages are of those energies' mean size. The clean slab has no moment in rev-vdW-DF2, but r²SCAN+rVV10 has a magnetic state that is 41 meV an atom lower, which isn't used.", "method": "Plane-wave PAW DFT in our DFT code. rev-vdW-DF2 made the structures and vibrations, from starts that learned potentials proposed, and r²SCAN+rVV10, optB88-vdW and RPBE are single points on those structures. optB88-vdW is close kin to rev-vdW-DF2, so their agreement shows little. RPBE has no dispersion, so it binds large fragments too weakly, to the slab and to each other. A star marks what is adsorbed. Energies are electronic, with no zero-point energy unless they say so. PET-MAD ran with D3 dispersion. The slab is Al32Co32, with its lowest 32 atoms held, in a cell of 0.91 nm² by 22.5 Å, with a dipole correction. Its k-mesh is 2×2 shifted for structures and 3×3 shifted for energies, which are extrapolated from a Gaussian smearing of 0.2 eV. Each energy had a search for lower electronic states. rev-vdW-DF2's also tested for a magnet, and the other methods have spin only where it found one. In a bond or a structure the slab's atoms are marked (s) and the layer's (l), and z is from the slab's highest atom under the layer alone. Atoms count as bonded within 1.22 times the sum of their covalent radii plus 0.1 Å, and hollows of different stacking aren't told apart. Wavenumbers are with the slab held still, so by the reduced mass the stretch of a bond to one of its atoms is too low, by up to about half where that atom is much the lighter. The layer is held still too, so the stretch of a heavy atom's bond to one of its light atoms can be several times too low. The layer's copies are spectators, and whatever the equation names is added to them. Every structure has that same count, which stay whole on the slab but are arranged anew, and its energy is taken against the layer alone, as its own search arranged it, which needn't be the lowest way. What is added can squeeze the spectators into the rest of a small cell, which can cost more than on a wide face at this coverage. Only a metal atom that is added, bare or in a complex, may bond to spectators, and not if one of its ligands is their like. Any other bond to one counts as another species, and so as another step. Whether such a layer would form, or last at a process's temperature, isn't tested here. Each reactant and product is at its lowest found, in a cell of its own with the whole layer.", "the_layer_alone_in_rev-vdW-DF2": {"copies_by_their_bonds": {"Al to 2 Al and 2 Co": 5}, "contacts_of_bonding_length_between_copies": {"Al–Cl": 4, "Al–Al": 3}}, "search": "The learned potential PET-MAD began 36 scans and 80 guesses with the bonds half made, tried tops in 64 further arrangements of the spectators, and refined the lowest.", "known_errors": ["Against 15 barriers of small molecules on Ru, Rh, Ir and NiAl, derived from measurements (three are those of functionals that match molecular beams, one of them RPBE), the mean absolute error was 0.41 eV (46% of the mean size) in rev-vdW-DF2, 0.50 (55%) in r²SCAN+rVV10, 0.35 (39%) in optB88-vdW and 0.16 (18%) in RPBE. On average rev-vdW-DF2 put the 7 from the gas 0.56 eV (77%) too low, the 5 splittings on the surface 0.29 eV (31%) too low and the 3 recombinations 0.28 eV (22%) too high. In rev-vdW-DF2, 29 differences between them of over 0.2 eV (0.87 on average) were 58% off, and 86% had the right sign. So rev-vdW-DF2 missed our pass mark (0.2 eV and 25%, with differences under 50% off and 85% right in sign). RPBE met it. Trends between faces are barely tested. No measured case had a halogen, a precursor or a large ligand, or was on Mo or a silicide.", "That check is of clean faces. Among spectators only two values were checked, water's binding among O on Ru and CO's barrier to burning among O on Rh (with 0.44 of a layer, against the measured 0.5), and the mean absolute error was 0.18 eV (20% of the mean size) in rev-vdW-DF2, 0.33 (37%) in r²SCAN+rVV10, 0.18 (21%) in optB88-vdW and 0.27 (30%) in RPBE. These are too few for a pass.", "A lower arrangement may exist. A fragment that is no step's reactant has seldom had such a start.", "Of 161 random states and tops on covered faces, a search twice as long from another seed found one lower by over 0.1 eV for 29 (18%), by 1.12 eV at most, and only a higher one for 25. It found one for 1 of the 2 that had none.", "In 14 random cases with no spin in the narrower cells, VASP's r²SCAN+rVV10 gave the saddles' heights over their two ends within 0.008 eV of this program's on average (1.0% of their mean size), and 0.04 eV at worst."], "outcome": "Its barrier is unknown, which doesn't show that the step is slow. The search with the potential found no path from these reactants to these products. That may mean that the layer leaves it no room or reacts with it, or only that the search failed.", "reaction_energy_eV": {"covered": {"rev-vdW-DF2": -0.25, "r²SCAN+rVV10": -0.47, "optB88-vdW": -0.09, "RPBE": -0.35, "range": "0.38 eV, 131% of their mean size (0.38 eV without RPBE)", "signs": "agree"}, "clean": {"rev-vdW-DF2": 0.23, "r²SCAN+rVV10": 0.2, "optB88-vdW": 0.27, "RPBE": 0.28}}, "doubts": ["Some of these results are doubtful; see the notes after them."], "notes_on_the_results": {"doubts": ["CHCCHCC* has a moment, but r²SCAN+rVV10 would make the whole slab a magnet. So that method ran without spin, and its energy includes rev-vdW-DF2's change with spin, of -0.02 eV.", "In rev-vdW-DF2 1 of 2 starts of CHCCHCC* didn't stay as they were. The lowest of those bonded to a spectator, or changed or pushed off one, 0.53 eV below the given state, which may be short-lived."]}, "run_times": ["a search for a fragment's layers with the learned potential PET-MAD (84 atoms): 1,362 s on 16 vCPUs (AMD EPYC).", "anneals by molecular dynamics, and relaxations with a learned potential, and not DFT (74 atoms): 92 s on one shared H100.", "relaxations with a learned potential, and not DFT (74 atoms): 1 s on one shared H100.", "rev-vdW-DF2 relaxation of a slab in our DFT code, 4 runs (74 atoms): 33 to 104 s each on 16 vCPUs (AMD EPYC).", "rev-vdW-DF2 single point on a slab in our DFT code, with a search for lower electronic states (74 atoms): 828 s on 16 vCPUs (AMD EPYC).", "a search for a fragment's poses with the learned potential PET-MAD (71 atoms): 473 s on 16 vCPUs (AMD EPYC).", "a search for a step's saddles with the learned potential PET-MAD, 2 runs (71 to 81 atoms): 635 to 974 s each on 16 vCPUs (AMD EPYC).", "a search for a fragment's poses among spectators with the learned potential PET-MAD (81 atoms): 618 s on 16 vCPUs (Intel Xeon)."]}